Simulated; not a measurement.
{"formula": "CsOH·2H2O", "space_group": "Pca2_1", "property": "orbital make-up of the electronic states", "method": {"name": "r²SCAN, with Löwdin's projections of the states", "program": "our DFT code", "known_error": "In our tests on 61 crystals, our DFT code and VASP agreed within 0.05 eV on a centre and 1 point on a share nine times in ten, but another choice of orbitals often changes a share by 10 to 60% of itself, and typically moves a centre by 0.1 eV, or by 0.3 for an early metal's d and 0.7 for a metal's p."}, "notes": ["Our DFT code projects the states on free atoms' orbitals, made orthogonal by Löwdin's method, and our own script averages over energy, so counts and shares are approximate.", "A shell's centre is the mean energy of the middle 80% of its filled states, over all its element's atoms, and its marks are the means around their 10% and 90% points. Its count includes its share of the bonds, so a formally empty shell has one too.", "What a shell has below the lowest energy that is counted, as in the 2s bands of N, O and F, is left out, so its count can be short.", "Energies are from the valence-band top, and states are counted down to −12 eV, or −17 for Cs 5p. A shell may have gaps between its marks, so its centre is a mean and needn't be a level. Weight in a distant band can pull a mark far out, and the centre too.", "The shares of the highest filled and the lowest empty state are means over any states that are degenerate with them. Those within 0.3 eV can differ, since a flatter band nearby can outweigh that state.", "The empty d shell of Cs isn't projected on, so the other atoms' shares take in part of that weight.", "These states are calculated without spin–orbit coupling, which would split Cs 5p.", "The remaining notes are on the crystal's structure and ground state.", "The gap in r²SCAN is typically 20 to 30% too narrow, by our tests."], "caution": "Some of these results are doubtful; see the notes after them.", "values": {"filled_shells": {"Cs 5p": {"electrons_per_atom": 6.0, "centre_eV": -6.22, "lower_mark_eV": -6.7, "upper_mark_eV": -5.5}, "O 2p": {"electrons_per_atom": 5.1, "centre_eV": -2.42, "lower_mark_eV": -6.7, "upper_mark_eV": -0.1}, "H 1s": {"electrons_per_atom": 0.4, "centre_eV": -5.86, "lower_mark_eV": -7.1, "upper_mark_eV": -3.1}}, "shares_within_0.3_eV_of_the_valence_band_top_percent": {"O 2p": 97, "H 1s": 1, "the rest": 2}, "shares_within_0.3_eV_of_the_conduction_band_bottom_percent": {"H 1s": 11, "O 2p": 2, "the rest": 86}, "shares_of_the_highest_filled_state_percent": {"O 2p": 97, "the rest": 2}, "shares_of_the_lowest_empty_state_percent": {"H 1s": 11, "O 2p": 1, "the rest": 88}}, "structure": {"cell": {"a": 13.205, "b": 6.745, "c": 9.038}, "sites": [["Cs", "4a", 0.0797, 0.0623, 0], ["Cs", "4a", 0.154, 0.4028, 0.3882], ["O", "4a", 0.0093, 0.3114, 0.6728], ["O", "4a", 0.0597, 0.6843, 0.7395], ["O", "4a", 0.1255, 0.5251, 0.0047], ["O", "4a", 0.1448, 0.8955, 0.3614], ["O", "4a", 0.197, 0.1921, 0.6934], ["O", "4a", 0.2287, 0.8069, 0.6252], ["H", "4a", 0.0341, 0.7507, 0.2454], ["H", "4a", 0.0439, 0.5447, 0.7108], ["H", "4a", 0.0719, 0.5864, 0.0708], ["H", "4a", 0.108, 0.5795, 0.9071], ["H", "4a", 0.1267, 0.7213, 0.692], ["H", "4a", 0.1232, 0.2265, 0.686], ["H", "4a", 0.1777, 0.8663, 0.4588], ["H", "4a", 0.1962, 0.8669, 0.2844], ["H", "4a", 0.2051, 0.0529, 0.6644], ["H", "4a", 0.2246, 0.707, 0.0889]], "relaxed_in": "r²SCAN", "starting_structure": "a measured one from the Crystallography Open Database"}, "ground_state": {"method": "r²SCAN", "program": "our DFT code", "energy_above_hull_meV_per_atom": 0, "magnetic_order": "none"}, "notes_on_the_results": {"notes": ["The highest energy at which Cs 5p holds most of the states is −5.80 eV, and the next band begins 1.05 eV above that.", "The rest of the states lies in shells that aren't named, such as most elements' outer s, or in no orbital, as between the atoms. At the conduction-band bottom it is so large that the named shells are a poor description. Most metals' empty p shells aren't projected on, so their neighbours' counts and shares take in part of that weight."]}, "run_times": {"this_property": ["Our DFT code, r²SCAN single point with density of states (72 atoms, 36 k-points, 270-point k-mesh for the density of states): 3.6 min on 16 vCPUs (AMD EPYC)."]}}